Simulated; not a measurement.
{"formula": "Ag2PdO2", "space_group": "Immm", "property": "the gap in a hybrid made for molecules, with unscreened exchange at long range", "method": {"name": "a long-range corrected hybrid, starting from the crystal as relaxed in r²SCAN", "program": "dft", "settings": {"hybrid": "LC-wPBE"}, "run_in": "LC-ωPBE", "as_run": ["The DFT code calculated the crystal as relaxed in r²SCAN, with no atom moved, in LC-ωPBE, which has no exact exchange at short range and 100% at long range, on PBE."], "in_general": "CAM-B3LYP (Yanai et al., 2004) and LC-ωPBE (Vydrov and Scuseria, 2006) lack a crystal's screening. Spin–orbit coupling and zero-point motion are left out. Allowing for those, in our tests CAM-B3LYP's gaps were 1 to 3 eV too wide in semiconductors and main-group oxides, and LC-ωPBE's 4 to 5, reaching 5 and 7 with partly filled d shells. CAM-B3LYP was within about 1 eV in alkali halides and alkaline-earth fluorides. The DFT code gives the levels and the moments. Our own scripts find the band edges, taking levels between the k-mesh's points from a like hybrid of shorter range."}, "notes": ["The DFT code calculated the crystal as relaxed in r²SCAN, with no atom moved, in LC-ωPBE, which has no exact exchange at short range and 100% at long range, on PBE."], "structure": {"cell": {"a": 3.01, "b": 4.554, "c": 9.938}, "sites": [["Ag", "4i", 0, 0, 0.3576], ["Pd", "2a", 0, 0, 0], ["O", "4j", 0.5, 0, 0.1392]], "relaxed_in": "r²SCAN", "starting_structure": "a measured one from the Crystallography Open Database"}, "values": {"band_gap_by_LC-ωPBE_in_eV": 6.3}, "notes_on_the_results": {"notes": ["Band gap (LC-ωPBE): 6.30 eV, indirect, from the zone-boundary point k = (0.5, 0.5, 0.5) to Γ. The least direct gap is 7.16 eV, at the zone-boundary point k = (0.5, 0.5, 0.5). r²SCAN's own gap is 0.26 eV, and its least direct gap is 1.13 eV. Here k is in the reciprocal axes of the conventional cell."]}, "run_times": {"this_calculation": ["LC-ωPBE single point (5 atoms, 243 k-points): 35 s on 16 vCPUs (AMD EPYC).", "The DFT code, double-range-separated hybrid single point with band energies (5 atoms, 243 k-points, bands at 7 k-points): 52 s on 16 vCPUs (AMD EPYC).", "Together these used 23 vCPU-minutes."]}}